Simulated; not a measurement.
{"formula": "CsHfS3", "space_group": "C2/c", "property": "effective masses", "method": {"name": "r²SCAN+rVV10 without spin–orbit coupling or phonons, as the bare bands' conductivity masses, averaged over each edge's carriers at 300 K", "program": "The DFT code and BoltzTraP2 26.3.1", "known_error": "We have no test on bands as narrow as its holes', whose masses depend strongly on the functional, and whose real carriers often hop as small polarons, while in our tests the electrons' masses of 12 semiconductors were 8% off HSE06's."}, "notes": ["A carrier's mass is the harmonic mean over directions.", "The distance to the next band is the least at one k-point, among the states within 0.1 eV of the edge.", "Coordinates of k are in the reciprocal axes of the conventional cell.", "The remaining notes are on the crystal's structure and ground state.", "The gap in r²SCAN+rVV10 is typically 20 to 30% too narrow, by our tests."], "values": {"electron_mass_mₑ": 1.4, "electron_masses_by_direction_mₑ": {"along c": 0.58, "along b": 4.4, "normal to the bc plane": 5.8}, "electron_density_of_states_mass_mₑ": 3.0, "effective_density_of_conduction_states_at_300_K_per_cm3": 1.3e+20, "conduction_bottom_at": "near k = (0.5, 0, −0.4)", "distance_to_the_next_conduction_band_eV": 0.02, "hole_mass_mₑ": 9.6, "hole_masses_by_direction_mₑ": {"normal to the ab plane": 4.2, "along a": 23, "along b": 33}, "hole_density_of_states_mass_mₑ": 8.7, "effective_density_of_valence_states_at_300_K_per_cm3": 6.4e+20, "valence_top_at": "near k = (0.36, 0, 0)", "distance_to_the_next_valence_band_eV": 0.0}, "structure": {"cell": {"a": 12.811, "b": 14.227, "c": 6.454, "beta": 92.48}, "sites": [["Cs", "8f", 0.1626, 0.0912, 0.3597], ["Hf", "4e", 0, 0.4263, 0.25], ["Hf", "4e", 0, 0.687, 0.25], ["S", "8f", 0.0693, 0.1485, 0.8442], ["S", "8f", 0.1138, 0.4329, 0.9339], ["S", "8f", 0.1134, 0.3185, 0.4413]], "relaxed_in": "r²SCAN+rVV10", "starting_structure": "a calculated one from the Alexandria database"}, "ground_state": {"method": "r²SCAN+rVV10", "program": "dft", "energy_above_hull_meV_per_atom": 19, "magnetic_order": "none"}, "run_times": {"this_property": ["r²SCAN+rVV10 single point with band energies, 6 runs (20 atoms, 16 k-points): from 13 s (bands at 37 k-points) to 61 s (bands at 320 k-points) on 16 vCPUs (Intel Xeon), summing to 4.5 min.", "r²SCAN+rVV10 single point with band energies (20 atoms, 16 k-points, bands at 2 k-points): 23 s on 4 vCPUs (Intel Xeon).", "BoltzTraP2, band interpolation and Boltzmann transport (20 atoms, 6 bands, 753 irreducible k-points): 23 s on 4 vCPUs (AMD EPYC).", "Together these used 76 vCPU-minutes."]}}